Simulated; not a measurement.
{"pair": "B–B", "atomic_numbers": [5, 5], "series": ["Short-range repulsion between B and another atom", "Short-range repulsion between two atoms of one element"], "about": "The energy of two neutral atoms as they're pushed together, over that of the separate atoms in the same method. It sets how an ion scatters and slows in plasma etching, sputtering and implantation. Each value is that of the lowest electronic state found with the nuclei at rest. A real collision can be too fast to stay in that state, and can eject electrons, and in a solid the neighbours change the last few eV.", "method": "All-electron calculations in PySCF, spin-unrestricted, with scalar relativity (spin-free X2C), Gaussian nuclei, density fitting and no spin–orbit coupling. The basis is Dyall's uncontracted all-electron triple-zeta one, to which we added even-tempered diffuse functions, and d and f functions in its gaps. It has no counterpoise correction. Of the functionals, r²SCAN is the main one, and only ωB97M-V has a term for dispersion.", "search": "At each distance r²SCAN searched the spins and the numbers of filled σ, π, δ and φ orbitals, in the like double-zeta basis, with real orbitals and the symmetry C2v. It moved one electron at a time, tried the neighbouring distances' configurations and orbitals, and tried opposite spins on the two atoms. The other methods ranked up to twelve of its configurations within 2 eV of its lowest, in that basis. Its own lowest few and each of theirs were then run in the triple-zeta basis, where each method gives its lowest. They all start from r²SCAN's orbitals, so they can miss a state that it puts higher or lacks, as where Hartree–Fock would part the two spins further, or slide into another of the same symmetry. No solution's stability was tested, so one may be a saddle point, and too high. For each free atom, up to eight within 2 eV were run in every method. A d-block atom was also run from every high-spin filling of its s and d orbitals, and of their hybrids. Under about 100 eV, Hartree–Fock then made a like search of its own for the pair, and gives the lower of its two results. MP2 and CCSD(T) weren't run on that search's states.", "correlated_methods": "CCSD(T) is unrestricted MP2 in the triple-zeta basis, plus the difference between CCSD(T) and MP2 in the double-zeta one, without its highest empty orbitals. For the pair it's the lowest over the configurations that are lowest in r²SCAN, ωB97M-V or MP2. A run with an amplitude over 0.6 has broken down, and isn't counted, for the pair or for an atom. CCSD(T) also needs the same Hartree–Fock determinant in both bases. So under 100 eV it isn't given where a jump in the difference between their MP2 correlation energies suggests otherwise, as at about 0.2% of points. MP2 and CCSD(T) correlate all 10 electrons.", "formulas": "ZBL, Kr–C and Molière aren't calculations of this pair. They're the general screened Coulomb formulas that simulators of sputtering and implantation use, with the last two on Firsov's screening length, as in SDTrimSP's manual (Mutzke et al., report IPP 2019-02).", "numerical_checks": "A sample of 89 pairs was searched again, about twice as widely. Atoms with open d shells are the hardest to search, and there is one such atom in 39 of those pairs, and two in 14. Of the sample's 1845 distances, the second search was over 0.05 eV lower at 5 (at worst by 0.08 eV, for Mg–La at 2.2 Å, or 4% of its energy of 2.11 eV), and the first at 4 (at worst by 0.12 eV, for Br–Zr at 2 Å, or 7.1% of its energy of -1.67 eV). At 24 test geometries of 12 pairs, a much finer grid, exact integrals on the same density, and dropping fewer nearly dependent functions each moved r²SCAN's repulsion by at most 0.004 eV, and at most 0.7%.", "lab_check": "This sort of pair hasn't been checked against measurements, which we have only for pairs of noble gases. Pairs of noble gases missed our check against 26 curves of 14 pairs, which were fitted to the scattering of fast beams between 1954 and 1974, and mostly come from one review (Leonas, Sov. Phys. Usp. 15, 266 (1973)). At the middles of those curves, from 0.4 to 78 eV, r²SCAN's closest approach is off by a mean 5.4% (the mark was 5%, the signed mean is +3.7% and the worst 13%), CCSD(T)'s by 5.4% and the ZBL formula's by 9.7%. In its changes between pairs, of a mean 0.61 Å, r²SCAN is off by 21% (the mark was a third), with the right sign in 219 of the 222 over 0.1 Å.", "free_atoms_in_r²SCAN": {"B": {"spin": 1, "highest_filled_level_eV": -4.58}}, "energies_eV": [{"distance_Å": 0.05, "r²SCAN": 5357.4, "LDA": 5357.9, "PBE0": 5358.1, "ωB97M-V": 5357.8, "Hartree–Fock": 5362.3, "MP2": 5357.7, "CCSD(T)": 5359.0, "ZBL": 5202.1, "Kr–C": 5489.8, "Molière": 5233.9}, {"distance_Å": 0.07, "r²SCAN": 3454.7, "LDA": 3453.8, "PBE0": 3455.5, "ωB97M-V": 3455.4, "Hartree–Fock": 3460.0, "MP2": 3455.4, "CCSD(T)": 3456.7, "ZBL": 3321.5, "Kr–C": 3551.3, "Molière": 3377.5}, {"distance_Å": 0.1, "r²SCAN": 2106.7, "LDA": 2104.5, "PBE0": 2107.8, "ωB97M-V": 2108.1, "Hartree–Fock": 2113.0, "MP2": 2108.3, "CCSD(T)": 2109.5, "ZBL": 1991.6, "Kr–C": 2161.7, "Molière": 2058.0}, {"distance_Å": 0.125, "r²SCAN": 1515.1, "LDA": 1512.2, "PBE0": 1516.3, "ωB97M-V": 1516.7, "Hartree–Fock": 1521.8, "MP2": 1517.2, "CCSD(T)": 1518.4, "ZBL": 1413.7, "Kr–C": 1550.7, "Molière": 1479.1}, {"distance_Å": 0.15, "r²SCAN": 1137.7, "LDA": 1134.6, "PBE0": 1138.9, "ωB97M-V": 1139.4, "Hartree–Fock": 1144.4, "MP2": 1140.0, "CCSD(T)": 1141.1, "ZBL": 1052.2, "Kr–C": 1165.7, "Molière": 1113.7}, {"distance_Å": 0.2, "r²SCAN": 690.3, "LDA": 687.1, "PBE0": 691.1, "ωB97M-V": 691.5, "Hartree–Fock": 695.9, "MP2": 692.0, "CCSD(T)": 693.0, "ZBL": 638.6, "Kr–C": 722.2, "Molière": 691.6}, {"distance_Å": 0.25, "r²SCAN": 443.7, "LDA": 440.6, "PBE0": 444.2, "ωB97M-V": 444.4, "Hartree–Fock": 448.1, "MP2": 444.7, "CCSD(T)": 445.7, "ZBL": 419.2, "Kr–C": 485.1, "Molière": 465.7}, {"distance_Å": 0.3, "r²SCAN": 296.9, "LDA": 294.1, "PBE0": 297.3, "ωB97M-V": 297.5, "Hartree–Fock": 300.7, "MP2": 297.6, "CCSD(T)": 298.5, "ZBL": 289.7, "Kr–C": 343.7, "Molière": 331.3}, {"distance_Å": 0.35, "r²SCAN": 205.9, "LDA": 203.1, "PBE0": 206.1, "ωB97M-V": 206.3, "Hartree–Fock": 209.2, "MP2": 206.4, "CCSD(T)": 207.2, "ZBL": 207.7, "Kr–C": 252.8, "Molière": 245.6}, {"distance_Å": 0.4, "r²SCAN": 147.7, "LDA": 144.9, "PBE0": 147.8, "ωB97M-V": 148.0, "Hartree–Fock": 150.8, "MP2": 148.0, "CCSD(T)": 148.8, "ZBL": 153.2, "Kr–C": 191.3, "Molière": 187.8}, {"distance_Å": 0.45, "r²SCAN": 109.4, "LDA": 106.7, "PBE0": 109.5, "ωB97M-V": 109.6, "Hartree–Fock": 112.3, "MP2": 109.7, "CCSD(T)": 110.4, "ZBL": 115.6, "Kr–C": 147.9, "Molière": 147.3}, {"distance_Å": 0.5, "r²SCAN": 83.42, "LDA": 80.88, "PBE0": 83.46, "ωB97M-V": 83.55, "Hartree–Fock": 86.18, "MP2": 83.71, "CCSD(T)": 84.41, "ZBL": 88.91, "Kr–C": 116.3, "Molière": 117.9}, {"distance_Å": 0.6, "r²SCAN": 52.09, "LDA": 49.92, "PBE0": 52.07, "ωB97M-V": 52.09, "Hartree–Fock": 54.55, "MP2": 52.31, "CCSD(T)": 52.93, "ZBL": 55.02, "Kr–C": 74.91, "Molière": 79.1}, {"distance_Å": 0.7, "r²SCAN": 34.16, "LDA": 32.49, "PBE0": 34.14, "ωB97M-V": 34.09, "Hartree–Fock": 36.33, "MP2": 34.28, "CCSD(T)": 34.85, "ZBL": 35.71, "Kr–C": 50.29, "Molière": 55.49}, {"distance_Å": 0.8, "r²SCAN": 22.1, "LDA": 20.73, "PBE0": 22.06, "ωB97M-V": 21.97, "Hartree–Fock": 24.07, "MP2": 22.11, "CCSD(T)": 22.65, "ZBL": 24.05, "Kr–C": 34.85, "Molière": 40.16}, {"distance_Å": 0.9, "r²SCAN": 13.57, "LDA": 12.29, "PBE0": 13.49, "ωB97M-V": 13.4, "Hartree–Fock": 15.46, "MP2": 13.52, "CCSD(T)": 14.04, "ZBL": 16.66, "Kr–C": 24.78, "Molière": 29.71}, {"distance_Å": 1.0, "r²SCAN": 7.279, "LDA": 6.541, "PBE0": 7.525, "ωB97M-V": 7.711, "Hartree–Fock": 8.009, "MP2": 7.61, "CCSD(T)": 8.279, "ZBL": 11.82, "Kr–C": 17.99, "Molière": 22.35}, {"distance_Å": 1.1, "r²SCAN": 2.256, "LDA": 1.822, "PBE0": 2.525, "ωB97M-V": 3.035, "Hartree–Fock": 2.912, "MP2": 2.638, "CCSD(T)": 3.313, "ZBL": 8.54, "Kr–C": 13.31, "Molière": 17.01}, {"distance_Å": 1.2, "r²SCAN": -0.8, "LDA": -1.155, "PBE0": -0.512, "ωB97M-V": 0.01, "Hartree–Fock": -0.177, "MP2": -0.372, "CCSD(T)": 0.296, "ZBL": 6.269, "Kr–C": 9.99, "Molière": 13.08}, {"distance_Å": 1.3, "r²SCAN": -2.535, "LDA": -2.84, "PBE0": -2.23, "ωB97M-V": -1.695, "Hartree–Fock": -1.908, "MP2": -2.066, "CCSD(T)": -1.415, "ZBL": 4.663, "Kr–C": 7.599, "Molière": 10.14}], "closest_approach": {"about": "The turning point of a head-on collision with that energy in the centre-of-mass frame, by interpolating each method's energies.", "values": [{"energy_eV": 1, "distance_Å": {"r²SCAN": 1.135, "LDA": 1.123, "PBE0": 1.144, "ωB97M-V": 1.161, "Hartree–Fock": 1.155, "MP2": 1.148, "CCSD(T)": 1.171, "ZBL": 1.887, "Kr–C": 2.164, "Molière": 2.303}, "formulas'_errors_in_%_of_r²SCAN's_distance": {"ZBL": 66.3, "Kr–C": 90.7, "Molière": 102.9}, "of_the_methods_but_Hartree–Fock": {"spread_in_%_of_r²SCAN's_distance": 4.3, "against_ZBL": "all stop the atoms closer together"}}, {"energy_eV": 3, "distance_Å": {"r²SCAN": 1.082, "LDA": 1.071, "PBE0": 1.088, "ωB97M-V": 1.101, "Hartree–Fock": 1.098, "MP2": 1.091, "CCSD(T)": 1.108, "ZBL": 1.457, "Kr–C": 1.671, "Molière": 1.809}, "formulas'_errors_in_%_of_r²SCAN's_distance": {"ZBL": 34.6, "Kr–C": 54.5, "Molière": 67.2}, "of_the_methods_but_Hartree–Fock": {"spread_in_%_of_r²SCAN's_distance": 3.4, "against_ZBL": "all stop the atoms closer together"}}, {"energy_eV": 10, "distance_Å": {"r²SCAN": 0.954, "LDA": 0.936, "PBE0": 0.956, "ωB97M-V": 0.957, "Hartree–Fock": 0.97, "MP2": 0.957, "CCSD(T)": 0.968, "ZBL": 1.051, "Kr–C": 1.2, "Molière": 1.305}, "formulas'_errors_in_%_of_r²SCAN's_distance": {"ZBL": 10.2, "Kr–C": 25.8, "Molière": 36.9}, "of_the_methods_but_Hartree–Fock": {"spread_in_%_of_r²SCAN's_distance": 3.3, "against_ZBL": "all stop the atoms closer together"}}, {"energy_eV": 30, "distance_Å": {"r²SCAN": 0.73, "LDA": 0.718, "PBE0": 0.73, "ωB97M-V": 0.73, "Hartree–Fock": 0.747, "MP2": 0.731, "CCSD(T)": 0.735, "ZBL": 0.743, "Kr–C": 0.843, "Molière": 0.897}, "formulas'_errors_in_%_of_r²SCAN's_distance": {"ZBL": 1.7, "Kr–C": 15.4, "Molière": 22.8}, "of_the_methods_but_Hartree–Fock": {"spread_in_%_of_r²SCAN's_distance": 2.4, "against_ZBL": "all stop the atoms closer together"}}, {"energy_eV": 100, "distance_Å": {"r²SCAN": 0.466, "LDA": 0.4613, "PBE0": 0.4661, "ωB97M-V": 0.4663, "Hartree–Fock": 0.4712, "MP2": 0.4665, "CCSD(T)": 0.4679, "ZBL": 0.4772, "Kr–C": 0.533, "Molière": 0.54}, "formulas'_errors_in_%_of_r²SCAN's_distance": {"ZBL": 2.4, "Kr–C": 14.4, "Molière": 15.8}, "of_the_methods_but_Hartree–Fock": {"spread_in_%_of_r²SCAN's_distance": 1.4, "against_ZBL": "all stop the atoms closer together"}}, {"energy_eV": 300, "distance_Å": {"r²SCAN": 0.2986, "LDA": 0.2974, "PBE0": 0.2988, "ωB97M-V": 0.2989, "Hartree–Fock": 0.3003, "MP2": 0.2989, "CCSD(T)": 0.2993, "ZBL": 0.295, "Kr–C": 0.3215, "Molière": 0.3159}, "formulas'_errors_in_%_of_r²SCAN's_distance": {"ZBL": -1.2, "Kr–C": 7.6, "Molière": 5.8}, "of_the_methods_but_Hartree–Fock": {"spread_in_%_of_r²SCAN's_distance": 0.6, "against_ZBL": "all stop the atoms farther apart"}}, {"energy_eV": 1000, "distance_Å": {"r²SCAN": 0.1621, "LDA": 0.1618, "PBE0": 0.1622, "ωB97M-V": 0.1622, "Hartree–Fock": 0.1627, "MP2": 0.1623, "CCSD(T)": 0.1624, "ZBL": 0.1546, "Kr–C": 0.1649, "Molière": 0.1604}, "formulas'_errors_in_%_of_r²SCAN's_distance": {"ZBL": -4.6, "Kr–C": 1.7, "Molière": -1.1}, "of_the_methods_but_Hartree–Fock": {"spread_in_%_of_r²SCAN's_distance": 0.4, "against_ZBL": "all stop the atoms farther apart"}}, {"energy_eV": 3000, "distance_Å": {"r²SCAN": 0.0777, "LDA": 0.0777, "PBE0": 0.0777, "ωB97M-V": 0.0777, "Hartree–Fock": 0.0778, "MP2": 0.0777, "CCSD(T)": 0.0777, "ZBL": 0.0753, "Kr–C": 0.0793, "Molière": 0.0764}, "formulas'_errors_in_%_of_r²SCAN's_distance": {"ZBL": -3.0, "Kr–C": 2.0, "Molière": -1.6}, "of_the_methods_but_Hartree–Fock": {"spread_in_%_of_r²SCAN's_distance": 0.1, "against_ZBL": "all stop the atoms farther apart"}}]}, "momentum_transfer_cross_section": {"about": "The classical scattering integral of 1 − cos θ over the impact area, at that energy in the centre-of-mass frame, by our own quadrature. A calculated curve counts only where it's positive, so the pair's attraction is left out. The nuclear stopping is the energy that the moving atom loses to one at rest, integrated over the impact area, and so is that area times half its loss in a head-on collision. It's for the elements' mean masses, and leaves out electronic stopping.", "values": [{"energy_eV": 100, "area_Å²": {"r²SCAN": 0.964, "LDA": 0.935, "PBE0": 0.963, "ωB97M-V": 0.961, "Hartree–Fock": 0.998, "MP2": 0.965, "CCSD(T)": 0.972, "ZBL": 0.978, "Kr–C": 1.24, "Molière": 1.34}, "formulas'_errors_in_%_of_r²SCAN's_area": {"ZBL": 1.5, "Kr–C": 28.8, "Molière": 38.6}, "nuclear_stopping": {"B on B": {"energy_in_the_laboratory_eV": 200, "eV_Å²": {"r²SCAN": 96.4, "ZBL": 97.8}}}}, {"energy_eV": 300, "area_Å²": {"r²SCAN": 0.403, "LDA": 0.397, "PBE0": 0.403, "ωB97M-V": 0.403, "Hartree–Fock": 0.41, "MP2": 0.403, "CCSD(T)": 0.405, "ZBL": 0.405, "Kr–C": 0.494, "Molière": 0.492}, "formulas'_errors_in_%_of_r²SCAN's_area": {"ZBL": 0.5, "Kr–C": 22.6, "Molière": 22.2}, "nuclear_stopping": {"B on B": {"energy_in_the_laboratory_eV": 600, "eV_Å²": {"r²SCAN": 121.0, "ZBL": 121.0}}}}, {"energy_eV": 1000, "area_Å²": {"r²SCAN": 0.136, "LDA": 0.135, "PBE0": 0.136, "ωB97M-V": 0.136, "Hartree–Fock": 0.137, "MP2": 0.136, "CCSD(T)": 0.136, "ZBL": 0.127, "Kr–C": 0.148, "Molière": 0.142}, "formulas'_errors_in_%_of_r²SCAN's_area": {"ZBL": -6.5, "Kr–C": 8.8, "Molière": 4.4}, "nuclear_stopping": {"B on B": {"energy_in_the_laboratory_eV": 2000, "eV_Å²": {"r²SCAN": 136.0, "ZBL": 127.0}}}}, {"energy_eV": 3000, "area_Å²": {"r²SCAN": 0.0384, "LDA": 0.0383, "PBE0": 0.0385, "ωB97M-V": 0.0385, "Hartree–Fock": 0.0387, "MP2": 0.0385, "CCSD(T)": 0.0385, "ZBL": 0.0355, "Kr–C": 0.0402, "Molière": 0.0378}, "formulas'_errors_in_%_of_r²SCAN's_area": {"ZBL": -7.6, "Kr–C": 4.5, "Molière": -1.5}, "nuclear_stopping": {"B on B": {"energy_in_the_laboratory_eV": 6000, "eV_Å²": {"r²SCAN": 115.0, "ZBL": 106.0}}}}]}, "electronic_states": {"about": "In r²SCAN. The screening is the energy as a share of the bare nuclei's repulsion. The spin is the excess of electrons with one spin over those with the other, or 2S. Where S² is well over S(S + 1), the determinant mixes several spin states, and its spin needn't be the true ground state's. Other methods' spins are given where their lowest configuration's differs. A dipole is positive if the second atom's end is. The next configuration's energy is over the lowest's, and is given only where one that was run lies within 1 eV. It has to differ in its numbers of σ, π, δ or φ electrons, or of doubly filled orbitals.", "values": [{"distance_Å": 0.05, "screening": 0.744, "electrons": "6 σ, 4 π", "spin": 0, "S²": 0.0, "highest_filled_level_eV": -13.89, "starts_tried": 4}, {"distance_Å": 0.07, "screening": 0.672, "electrons": "6 σ, 4 π", "spin": 0, "S²": 0.0, "highest_filled_level_eV": -13.56, "starts_tried": 5}, {"distance_Å": 0.1, "screening": 0.585, "electrons": "6 σ, 4 π", "spin": 0, "S²": 0.0, "highest_filled_level_eV": -12.97, "starts_tried": 5}, {"distance_Å": 0.125, "screening": 0.526, "electrons": "6 σ, 4 π", "spin": 0, "S²": 0.0, "highest_filled_level_eV": -12.56, "starts_tried": 5}, {"distance_Å": 0.15, "screening": 0.474, "electrons": "6 σ, 4 π", "spin": 0, "S²": 0.0, "highest_filled_level_eV": -12.3, "starts_tried": 5}, {"distance_Å": 0.2, "screening": 0.384, "electrons": "6 σ, 4 π", "spin": 0, "S²": 0.0, "highest_filled_level_eV": -12.08, "starts_tried": 5}, {"distance_Å": 0.25, "screening": 0.308, "electrons": "6 σ, 4 π", "spin": 0, "S²": 0.0, "highest_filled_level_eV": -11.99, "starts_tried": 5}, {"distance_Å": 0.3, "screening": 0.247, "electrons": "6 σ, 4 π", "spin": 0, "S²": 0.0, "highest_filled_level_eV": -11.88, "starts_tried": 5}, {"distance_Å": 0.35, "screening": 0.2, "electrons": "6 σ, 4 π", "spin": 0, "S²": 0.0, "highest_filled_level_eV": -11.72, "starts_tried": 5}, {"distance_Å": 0.4, "screening": 0.164, "electrons": "6 σ, 4 π", "spin": 0, "S²": 0.0, "highest_filled_level_eV": -11.5, "starts_tried": 5}, {"distance_Å": 0.45, "screening": 0.137, "electrons": "6 σ, 4 π", "spin": 0, "S²": 0.0, "highest_filled_level_eV": -11.12, "starts_tried": 5}, {"distance_Å": 0.5, "screening": 0.116, "electrons": "6 σ, 4 π", "spin": 0, "S²": 0.0, "highest_filled_level_eV": -10.81, "starts_tried": 5}, {"distance_Å": 0.6, "screening": 0.0868, "electrons": "6 σ, 4 π", "spin": 0, "S²": 0.0, "highest_filled_level_eV": -10.13, "starts_tried": 5}, {"distance_Å": 0.7, "screening": 0.0664, "electrons": "6 σ, 4 π", "spin": 0, "S²": 0.0, "highest_filled_level_eV": -9.0, "starts_tried": 5}, {"distance_Å": 0.8, "screening": 0.0491, "electrons": "6 σ, 4 π", "spin": 0, "S²": 0.0, "highest_filled_level_eV": -7.71, "starts_tried": 7}, {"distance_Å": 0.9, "screening": 0.0339, "electrons": "6 σ, 4 π", "spin": 0, "S²": 0.0, "highest_filled_level_eV": -6.72, "next_configuration_eV": 0.58, "starts_tried": 8}, {"distance_Å": 1.0, "screening": 0.0202, "electrons": "8 σ, 2 π", "spin": 4, "S²": 6.0, "highest_filled_level_eV": -6.22, "spin_in_other_methods": {"LDA": 2, "PBE0": 2, "ωB97M-V": 0}, "next_configuration_eV": 0.06, "starts_tried": 13}, {"distance_Å": 1.1, "screening": 0.00689, "electrons": "8 σ, 2 π", "spin": 4, "S²": 6.0, "highest_filled_level_eV": -6.28, "next_configuration_eV": 0.74, "starts_tried": 10}, {"distance_Å": 1.2, "screening": -0.00267, "electrons": "8 σ, 2 π", "spin": 4, "S²": 6.0, "highest_filled_level_eV": -6.31, "starts_tried": 11}, {"distance_Å": 1.3, "screening": -0.00915, "electrons": "8 σ, 2 π", "spin": 4, "S²": 6.0, "highest_filled_level_eV": -6.33, "starts_tried": 11}]}, "convergence_with_the_basis": [{"distance_Å": 0.07, "r²SCAN_eV": {"double_zeta": 3457.1, "triple_zeta": 3454.7, "quadruple_zeta": 3454.5}, "triple_over_quadruple_in_%": 0.0}, {"distance_Å": 0.3, "r²SCAN_eV": {"double_zeta": 298.0, "triple_zeta": 296.9, "quadruple_zeta": 296.9}, "triple_over_quadruple_in_%": 0.0}, {"distance_Å": 0.7, "r²SCAN_eV": {"double_zeta": 35.0, "triple_zeta": 34.16, "quadruple_zeta": 34.13}, "triple_over_quadruple_in_%": 0.1}, {"distance_Å": 1.1, "r²SCAN_eV": {"double_zeta": 2.445, "triple_zeta": 2.256, "quadruple_zeta": 2.244}, "triple_over_quadruple_in_%": 0.5}], "against_VASP": {"about": "How close VASP's PAW files can come. These are other runs than those above: r²SCAN without spin and with Fermi smearing of 0.3 eV, for the pair and its atoms, so that both codes treat spin and occupations alike. The values are free energies. VASP had its PBE-made files, a cubic box of 11 Å and the stated cutoff. Its error is against PySCF with all electrons, and includes those of its frozen cores, its overlapping spheres, its cutoff and its box, and that of PySCF's basis. The box's reached 3.5% in tests with Cs, at 3 eV. VASP's error is given as a percentage only where the all-electron repulsion is over 3 eV. A null is a run that didn't converge or finish, as VASP's may not where its spheres overlap far.", "values": [{"distance_Å": 0.35, "all_electrons_eV": 205.9, "VASP_eV": {"B at 400 eV": 184.2, "B_h_GW at 900 eV": 143.5}, "error_in_%": {"B at 400 eV": -10.5, "B_h_GW at 900 eV": -30.3}}, {"distance_Å": 0.4, "all_electrons_eV": 147.6, "VASP_eV": {"B at 400 eV": 142.3, "B_h_GW at 900 eV": 111.2}, "error_in_%": {"B at 400 eV": -3.6, "B_h_GW at 900 eV": -24.7}}, {"distance_Å": 0.45, "all_electrons_eV": 109.3, "VASP_eV": {"B at 400 eV": 111.2, "B_h_GW at 900 eV": 90.46}, "error_in_%": {"B at 400 eV": 1.7, "B_h_GW at 900 eV": -17.3}}, {"distance_Å": 0.5, "all_electrons_eV": 83.38, "VASP_eV": {"B at 400 eV": 87.72, "B_h_GW at 900 eV": 74.73}, "error_in_%": {"B at 400 eV": 5.2, "B_h_GW at 900 eV": -10.4}}, {"distance_Å": 0.6, "all_electrons_eV": 52.05, "VASP_eV": {"B at 400 eV": 55.93, "B_h_GW at 900 eV": 50.3}, "error_in_%": {"B at 400 eV": 7.5, "B_h_GW at 900 eV": -3.4}}, {"distance_Å": 0.7, "all_electrons_eV": 34.12, "VASP_eV": {"B at 400 eV": 36.18, "B_h_GW at 900 eV": 34.06}, "error_in_%": {"B at 400 eV": 6.0, "B_h_GW at 900 eV": -0.2}}, {"distance_Å": 0.8, "all_electrons_eV": 22.06, "VASP_eV": {"B at 400 eV": 23.01, "B_h_GW at 900 eV": 22.14}, "error_in_%": {"B at 400 eV": 4.3, "B_h_GW at 900 eV": 0.4}}, {"distance_Å": 0.9, "all_electrons_eV": 13.49, "VASP_eV": {"B at 400 eV": 13.94, "B_h_GW at 900 eV": 13.48}, "error_in_%": {"B at 400 eV": 3.3, "B_h_GW at 900 eV": 0.0}}, {"distance_Å": 1.0, "all_electrons_eV": 7.598, "VASP_eV": {"B at 400 eV": 7.79, "B_h_GW at 900 eV": 7.568}, "error_in_%": {"B at 400 eV": 2.5, "B_h_GW at 900 eV": -0.4}}, {"distance_Å": 1.1, "all_electrons_eV": 3.588, "VASP_eV": {"B at 400 eV": 3.65, "B_h_GW at 900 eV": 3.562}, "error_in_%": {"B at 400 eV": 1.7, "B_h_GW at 900 eV": -0.7}}, {"distance_Å": 1.2, "all_electrons_eV": 0.871, "VASP_eV": {"B at 400 eV": 0.888, "B_h_GW at 900 eV": 0.851}}, {"distance_Å": 1.3, "all_electrons_eV": -0.898, "VASP_eV": {"B at 400 eV": -0.892, "B_h_GW at 900 eV": -0.914}}, {"distance_Å": 1.4, "all_electrons_eV": -1.992, "VASP_eV": {"B at 400 eV": -1.988, "B_h_GW at 900 eV": -2.003}}, {"distance_Å": 1.5, "all_electrons_eV": -2.596, "VASP_eV": {"B at 400 eV": -2.596, "B_h_GW at 900 eV": -2.604}}]}, "run_times": ["a free atom's levels in PySCF, in r²SCAN and then Hartree–Fock, to choose its frozen core (1 atoms): 2 s on 16 vCPUs (AMD EPYC).", "all-electron runs of a free atom in PySCF: a search of its configurations in r²SCAN, and then LDA, PBE0, ωB97M-V, Hartree–Fock, MP2 and CCSD(T) (1 atoms): 6 s on 16 vCPUs (AMD EPYC).", "all-electron runs of the pair at each distance in PySCF: a search of its configurations in r²SCAN, and then LDA, PBE0, ωB97M-V, Hartree–Fock, MP2 and CCSD(T) (2 atoms): 190 s on 16 vCPUs (AMD EPYC).", "a search of the pair's configurations, in all-electron Hartree–Fock in PySCF (2 atoms): 20 s on 16 vCPUs (AMD EPYC).", "all-electron r²SCAN single points without spin in PySCF, of the pair and its atoms (2 atoms): 14 s on 16 vCPUs (AMD EPYC)."]}